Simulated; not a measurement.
{"formula": "MoCo2Rh", "space_group": "Cmcm", "property": "altermagnetism and spin splitting", "method": {"name": "r²SCAN", "program": "dft", "known_error": "Its classing of a given order agreed with a second analysis for all 137 antiferromagnets in our tests, so it is as sure as the calculated order and structure."}, "notes": ["The remaining notes are on the crystal's structure and ground state.", "r²SCAN puts the magnetic metals Cr, Fe and Co too low in energy beside many of their compounds, so one that has been made can seem unstable, most of all where that element is among its competing phases.", "r²SCAN can give a metal moments that are too large, or that the real one lacks, and can choose the wrong order."], "structure": {"cell": {"a": 5.316, "b": 8.939, "c": 4.206}, "sites": [["Mo", "4c", 0, 0.1626, 0.25], ["Co", "8g", 0.2438, 0.9213, 0.25], ["Rh", "4c", 0, 0.6619, 0.25]], "relaxed_in": "r²SCAN", "starting_structure": "a calculated one from the Open Quantum Materials Database"}, "values": {"is_altermagnet": false, "largest_spin_moment_within_a_sphere_μB": 1.42, "best_other_order_less_best_altermagnet_meV_per_magnetic_atom": -137}, "ground_state": {"method": "r²SCAN", "program": "dft", "energy_above_hull_meV_per_atom": 70, "magnetic_order": "antiferromagnetic"}, "notes_on_the_results": {"notes": ["In the calculated order, spins are parallel out to 3.62 Å, and opposed in half of the Co–Co pairs at 3.72 Å and in none at 4.21 Å. The real crystal's pattern can be another.", "It isn't an altermagnet, since a translation takes one spin's atoms to the other's, which makes the two spins' bands the same at every k-point. Of the orders that were searched, the best altermagnet lies 137 meV per Co higher. That compares the best order of each sort on the structure and k-points of the search's rougher runs, and so leaves out what each gains by relaxing."]}}